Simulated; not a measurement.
{"formula": "Ni5SnS2", "space_group": "I4/mmm", "property": "relaxed structure and formation energy", "method": {"name": "r²SCAN+rVV10", "program": "dft", "known_error": "On layered crystals in our tests, it missed measured formation enthalpies by 0.08 eV per atom and volumes by 1.9% on average. Its competing phases and elements may have used any of our builds. Put on one zero, their energies agreed within 0.13 meV per atom in nine of ten, but about one magnetic run in fifty ended in another state."}, "notes": ["The values with spin–orbit coupling rest on a further run, with no atom moved and the spins started along c. All the others leave it out.", "The hull is built from a list of measured and predicted phases of these elements, in the same method. Most of those were relaxed by a learned potential and then loosely by DFT, which in a few left the potential's cell as it was.", "In our tests the cohesive energies of 22 transition metals missed by 0.4 eV per atom on average, and a compound carries its elements' errors in proportion.", "The states at the Fermi level are averaged over about 0.1 eV.", "A label such as Ni1 counts that element's sites, in the structure's order.", "Our list of phases has no other structure of this formula, so none was compared."], "caution": "Some of these results are doubtful; see the notes after them.", "structure": {"cell": {"a": 3.635, "c": 17.271}, "sites": [["Ni", "2a", 0, 0, 0], ["Ni", "8g", 0, 0.5, 0.1092], ["Sn", "2b", 0, 0, 0.5], ["S", "4e", 0, 0, 0.1796]], "relaxed_in": "r²SCAN+rVV10", "before_relaxation": {"source": "a guess, made by putting other elements into a known structure and scaling its cell", "space_group": "I4/mmm", "cell": {"a": 3.65, "c": 18.31}, "sites": [["Ni", "2a", 0, 0, 0], ["Ni", "8g", 0, 0.5, 0.1002], ["Sn", "2b", 0, 0, 0.5], ["S", "4e", 0, 0, 0.1755]]}}, "values": {"formation_energy_eV_per_atom": -0.331, "energy_above_hull_meV_per_atom": 24, "cohesive_energy_eV_per_atom": 4.6, "band_gap_eV": 0.0, "states_at_fermi_level_per_eV_per_atom": 0.41, "unenhanced_sommerfeld_coefficient_mJ_per_K2_per_mol_of_atoms": 0.96, "density_g_per_cm3": 6.93, "volume_Å3_per_atom": 14.26, "magnetic_order": "antiferromagnetic", "kind_of_order_is_decided_in_this_method": false, "net_moment_μB_per_formula_unit": 0.0, "formation_energy_with_spin_orbit_eV_per_atom": -0.33, "band_gap_with_spin_orbit_eV": 0.0, "states_at_fermi_level_with_spin_orbit_per_eV_per_atom": 0.41, "dimensions_of_bonding": 2, "is_polar": false, "nearest_neighbours_Å": {"Ni–S": 2.19, "Ni–Sn": 2.57}, "neighbours": {"Ni1": "4 Sn at 2.57 Å and 8 Ni at 2.62 Å [cuboctahedron]", "Ni2": "2 S at 2.19 Å (112° apart), 6 Ni (4 at 2.57 and 2 at 2.62 Å) and 2 Sn at 2.62 Å", "Sn": "12 Ni (4 at 2.57 and 8 at 2.62 Å) [cuboctahedron]", "S": "4 Ni at 2.19 Å"}, "shortest_distances_of_other_pairs_Å": {"Sn–Sn": 3.63}, "lowest_mixture_of_other_formulas": [{"formula": "Ni3S2", "space_group": "R32", "share_of_atoms": 0.625, "formation_energy_eV_per_atom": -0.445, "structure_is_from": "the Materials Project"}, {"formula": "Ni3Sn2", "space_group": "Pnma", "share_of_atoms": 0.208, "formation_energy_eV_per_atom": -0.247, "structure_is_from": "the Materials Project"}, {"formula": "Ni3Sn", "space_group": "Pm-3m", "share_of_atoms": 0.167, "formation_energy_eV_per_atom": -0.156, "structure_is_from": "the Materials Project"}], "energy_above_that_mixture_meV_per_atom": 24}, "notes_on_the_results": {"notes": ["DFT reaches this structure both by itself and after a learned potential has taken the relaxation's first steps. No distortion of lower symmetry was looked for, except any that an order of spins or orbitals brings, so the crystal may be unstable against one.", "The strongest bonds, judged by their lengths, form layers, and the shortest contact between those is S–S at 3.54 Å.", "The formation energy is relative to ferromagnetic fcc Ni, grey Sn and orthorhombic S₈.", "The magnetic order is undecided, since the lowest states are too close to rank with confidence. DFT often gives a metal weak moments that the real one lacks, so this one's may not be real."]}, "run_times": {"relaxation_and_ground_state": ["The learned potential PET-OMat, first guess at the structure, which DFT may not use (8 atoms): 9 s on 4 vCPUs (AMD EPYC).", "r²SCAN+rVV10 single point, 8 runs (8 atoms): from 8 s (288 k-points, light settings) to 41 s (288 k-points, spin-polarised, light settings) on 4 vCPUs (AMD EPYC), summing to 2.5 min.", "r²SCAN+rVV10 single point, 8 runs (16 atoms, 144 k-points, spin-polarised, light settings): 9 to 22 s each on 16 vCPUs (AMD EPYC), summing to 2.0 min.", "r²SCAN+rVV10 relaxation, 5 runs (8 atoms, spin-polarised): from 11 s (128 k-points, 6 steps) to 25 s (800 k-points, 6 steps) on 16 vCPUs (AMD EPYC), summing to 82 s.", "r²SCAN+rVV10 relaxation (8 atoms, 128 k-points, spin-polarised, 2 steps): 14 s on 4 vCPUs (AMD EPYC).", "r²SCAN+rVV10 single point with band energies (8 atoms, 800 k-points, bands at 184 k-points, spin-polarised): 20 s on 16 vCPUs (AMD EPYC).", "r²SCAN+rVV10 single point with density of states (8 atoms, 243 k-points, 1,944-point k-mesh for the density of states, spin-polarised): 18 s on 16 vCPUs (AMD EPYC).", "r²SCAN+rVV10+SOC single point with density of states (8 atoms, 243 k-points, 1,944-point k-mesh for the density of states): 39 s on 16 vCPUs (AMD EPYC).", "Together these used 86 vCPU-minutes."]}}